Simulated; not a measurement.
{"formula": "C2H6AlCl3Te", "space_group": "Pbcm", "property": "relaxed structure and formation energy", "method": {"name": "r²SCAN+rVV10", "program": "dft", "known_error": "On molecular and organic crystals with hydrogen in our tests, none with a Hubbard U, it put 14 formation energies 0.1 eV per atom below their measured enthalpies, and made volumes 5% too small, on average. Its competing phases and elements may have used any of our builds. Put on one zero, their energies agreed within 0.13 meV per atom in nine of ten, but about one magnetic run in fifty ended in another state."}, "notes": ["A learned potential took the relaxation's first steps, and DFT finished it. No distortion of lower symmetry was looked for, except any that an order of spins or orbitals brings, so the crystal may be unstable against one.", "The values with spin–orbit coupling rest on a further run, with no atom moved. All the others leave it out.", "The hull is built from a list of measured and predicted phases of these elements, in the same method. Most of those were relaxed by a learned potential and then loosely by DFT, which in a few left the potential's cell as it was.", "The formation energy leaves out zero-point energy, which matters with so much hydrogen.", "The cohesive energy is relative to free atoms, and not to free molecules.", "An organic compound can lie far above the hull and still keep, since its bonds change only over high barriers.", "The groups are judged by their atoms' distances, and leave out bonds to metals.", "A label such as H1 counts that element's sites, in the structure's order.", "Our list of phases has no other structure of this formula, so none was compared.", "In a crystal of molecules, the gap in r²SCAN+rVV10 was typically 35 to 45% narrower than by G₀W₀ in our tests."], "structure": {"cell": {"a": 6.17, "b": 13.019, "c": 10.334}, "sites": [["Al", "4d", 0.0354, 0.0607, 0.25], ["C", "8e", 0.361, 0.6418, 0.6018], ["H", "8e", 0.2795, 0.6411, 0.5087], ["H", "8e", 0.4551, 0.7118, 0.615], ["H", "8e", 0.4607, 0.5737, 0.6138], ["Te", "4d", 0.1198, 0.8578, 0.25], ["Cl", "4d", 0.3092, 0.5775, 0.25], ["Cl", "8e", 0.1723, 0.1201, 0.0758]], "relaxed_in": "r²SCAN+rVV10", "before_relaxation": {"source": "a measured one from the Crystallography Open Database", "space_group": "Pbcm", "cell": {"a": 6.248, "b": 13.114, "c": 10.514}, "sites": [["Al", "4d", 0.0404, 0.0643, 0.25], ["C", "8e", 0.3594, 0.6387, 0.6035], ["H", "8e", 0.2885, 0.6366, 0.5204], ["H", "8e", 0.4447, 0.7011, 0.6102], ["H", "8e", 0.4531, 0.5792, 0.6124], ["Te", "4d", 0.1243, 0.8633, 0.25], ["Cl", "4d", 0.2992, 0.5783, 0.25], ["Cl", "8e", 0.174, 0.1231, 0.0797]]}}, "values": {"formation_energy_eV_per_atom": -0.645, "energy_above_hull_meV_per_atom": 75, "cohesive_energy_eV_per_atom": 3.69, "band_gap_eV": 4.23, "gap_is_direct": false, "least_direct_gap_eV": 4.32, "density_g_per_cm3": 2.33, "volume_Å3_per_atom": 15.96, "magnetic_order": "none", "formation_energy_with_spin_orbit_eV_per_atom": -0.643, "band_gap_with_spin_orbit_eV": 4.22, "least_direct_gap_with_spin_orbit_eV": 4.31, "covalent_groups_of_non_metals_per_formula_unit": {"C2H6Te": 1}, "dimensions_of_bonding": 0, "is_polar": false, "nearest_neighbours_Å": {"C–H": 1.09, "Al–Cl": 2.13, "C–Te": 2.14}, "neighbours": {"Al": "3 Cl (2 at 2.13 and 1 at 2.14 Å) and 1 Te at 2.69 Å [AlCl₃Te tetrahedron, angles 106 to 115°]", "C": "3 H at 1.09 Å and 1 Te at 2.14 Å", "H1, H2 and H3": "1 C at 1.09 Å", "Te": "2 C at 2.14 Å (92° apart) and 1 Al at 2.69 Å", "Cl1 and Cl2": "1 Al at 2.13 to 2.14 Å"}, "lowest_mixture_of_other_formulas": [{"formula": "CH4", "space_group": "I-43m", "share_of_atoms": 0.577, "formation_energy_eV_per_atom": -0.258, "structure_is_from": "the Materials Project"}, {"formula": "AlCl3", "space_group": "C2/m", "share_of_atoms": 0.308, "formation_energy_eV_per_atom": -1.856, "structure_is_from": "the Materials Project"}, {"formula": "Te", "share_of_atoms": 0.077}, {"formula": "C", "share_of_atoms": 0.038}], "energy_above_that_mixture_meV_per_atom": 75}, "measured": ["Measured at 100 K: a = 6.248 Å, b = 13.114 Å and c = 10.514 Å (George et al., Dalton transactions, 2014; COD 7029109). The relaxed volume is 3.6% smaller. In the measured cell, the relaxed fractional coordinates put every atom but H within 0.08 Å of its measured place, and every H within 0.17 Å. A measured place of H is often rough, above all where it was found with X-rays, which hardly see H and put it too near the atom that it is bonded to.", "Measured: volume 16.57 Å³/atom (100 K, diffraction)."], "notes_on_the_results": {"notes": ["The strongest bonds, judged by their lengths, form separate AlC₂H₆TeCl₃ groups, and the shortest contact between those is H–H at 2.55 Å. Between atoms other than H it is C–Cl at 3.43 Å.", "The formation energy is relative to fcc Al, graphite, H₂ molecules, trigonal Te and Cl₂ molecules.", "The relaxed crystal is itself among the listed phases, one from the Materials Project, and the Materials Project or the COD lists a sample in its space group.", "No moments survive from a start with parallel spins.", "The band gap is indirect, from the zone-boundary point k = (0.5, 0, 0) to a point near k = (0, 0, 0.4). The least direct gap lies at a point near k = (0, 0, 0.33). Here k is in the reciprocal axes of the conventional cell."]}, "run_times": {"relaxation_and_ground_state": ["The learned potential PET-MAD, first guess at the structure, which DFT may not use (52 atoms): 23 s on 4 vCPUs (Intel Xeon).", "r²SCAN+rVV10 single point (52 atoms, 12 k-points, spin-polarised): 16 s on 16 vCPUs (AMD EPYC).", "r²SCAN+rVV10 single point (52 atoms, 8 k-points): 20 s on 4 vCPUs (AMD EPYC).", "r²SCAN+rVV10 relaxation, 2 runs (52 atoms): 16 s (54 k-points, 2 steps) and 29 s (12 k-points, 10 steps) on 16 vCPUs (AMD EPYC).", "r²SCAN+rVV10 single point with band energies, 3 runs (52 atoms, 12 k-points): from 10 s (bands at 7 k-points) to 17 s (bands at 23 k-points) on 16 vCPUs (AMD EPYC), summing to 43 s.", "r²SCAN+rVV10+SOC single point with band energies (52 atoms, 8 k-points, bands at 15 k-points): 34 s on 16 vCPUs (AMD EPYC).", "Together these used 40 vCPU-minutes."]}}